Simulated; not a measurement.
{"formula": "Fe2SiO4", "space_group": "Pnma", "property": "the elastic constants, and the bulk, shear and Young's moduli, in HSE06+D3", "method": {"name": "small strains in HSE06, starting from the crystal as relaxed in HSE06+D3", "program": "dft", "run_in": "HSE06+D3", "as_run": ["The DFT code strained the relaxed crystal in HSE06+D3. Its stresses aren't corrected for its coarse k-mesh, since r²SCAN may not hold this insulator's state."], "in_general": "The crystal is relaxed in HSE06, with D3 dispersion if its ground state is in HSE06+D3 or has layers, chains or molecules, and strained slightly along each independent direction, in its magnetic order. Each cell's atoms are relaxed on a coarse k-mesh, and r²SCAN's change of stress on a fine one corrects for that, except in magnetic, correlated or nearly gapless insulators. The moduli are Hill's means at 0 K. The DFT code relaxes the crystal and each strained cell's atoms, and gives the stresses. Our own scripts combine them and fit the constants."}, "notes": ["The DFT code strained the relaxed crystal in HSE06+D3. Its stresses aren't corrected for its coarse k-mesh, since r²SCAN may not hold this insulator's state."], "caution": "Some of these results are doubtful; see the notes after them.", "structure": {"cell": {"a": 10.365, "b": 6.044, "c": 4.795}, "sites": [["Fe", "4a", 0, 0, 0], ["Fe", "4c", 0.2203, 0.25, 0.4843], ["Si", "4c", 0.4027, 0.25, 0.9294], ["O", "4c", 0.0479, 0.25, 0.71], ["O", "4c", 0.4091, 0.25, 0.2672], ["O", "8d", 0.1663, 0.5351, 0.2884]], "relaxed_in": "HSE06+D3", "starting_structure": "a measured one from the Crystallography Open Database"}, "values": {"bulk_modulus_in_HSE06+D3_in_GPa": 146, "shear_modulus_in_HSE06+D3_in_GPa": 53, "Young's_modulus_in_HSE06+D3_in_GPa": 143}, "notes_on_the_results": {"notes": ["Elastic constants in GPa (atoms relaxed under strains of about 1%, x along a and y in the plane of a and b): C₁₁ = 179, C₁₂ = 102, C₁₃ = 103, C₂₂ = 258, C₂₃ = 105, C₃₃ = 281, C₄₄ = 48.9, C₅₅ = 62.5, C₆₆ = 33.1.", "A polycrystal, by Hill's mean: bulk modulus 146 GPa, shear modulus 53.5 GPa, Young's modulus 143 GPa, Poisson's ratio 0.34."], "on_the_method": {"caveats": ["D3's coefficients change steeply with this crystal's size, which may have given it a false cell, energy, modulus or magnetic order."]}}, "run_times": {"this_calculation": ["HSE06+D3 relaxation in a fixed cell for the elastic constants, 7 runs (28 atoms, 32 k-points, spin-polarised): from 19 min (3 steps) to 2.0 h (7 steps) on 16 vCPUs, summing to 8.2 h."]}}